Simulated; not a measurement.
{"formula": "C16H12Cl2O3", "space_group": "Cc", "property": "refractive index and optical absorption", "method": {"name": "r²SCAN+rVV10 by independent particles, moved to HSE06's gap, without excitons, local fields, phonons or spin–orbit coupling", "program": "dft", "known_error": "In our tests on three crystals of molecules or rare-gas atoms the refractive index was 6 to 9% too high, partly because their relaxed cells are denser than the measured ones."}, "notes": ["Local fields, which are strong in a molecule or a molecular ion, would lower the index most along its bonds, and can halve the birefringence, though they hardly changed a carbonate's.", "The onsets rest on HSE06's gap, which is too narrow in such crystals, and leave out excitons, which lower a real edge and so take back much of that error, or reverse it. In our two tests, that gap lay 0.3 and 0.4 eV above the measured edge of absorption.", "Coordinates of k are in the reciprocal axes of the conventional cell.", "The remaining notes are on the crystal's structure and ground state.", "In a crystal of molecules, the gap in r²SCAN+rVV10 was typically 35 to 45% narrower than by G₀W₀ in our tests."], "structure": {"cell": {"a": 34.512, "b": 7.086, "c": 5.54, "beta": 97.21}, "sites": [["C", "4a", 0, 0.1685, 0], ["C", "4a", 0.0165, 0.3298, 0.5674], ["C", "4a", 0.0386, 0.1854, 0.9575], ["C", "4a", 0.0463, 0.2661, 0.7397], ["C", "4a", 0.2058, 0.2616, 0.2145], ["C", "4a", 0.214, 0.1808, -0.0028], ["C", "4a", 0.2354, 0.3308, 0.3848], ["C", "4a", 0.2525, 0.1712, 0.952], ["C", "4a", 0.2739, 0.3179, 0.3382], ["C", "4a", 0.2828, 0.24, 0.1203], ["C", "4a", 0.3235, 0.2334, 0.0589], ["C", "4a", 0.356, 0.2933, 0.2519], ["C", "4a", 0.3957, 0.2358, 0.1885], ["C", "4a", 0.4287, 0.3007, 0.3816], ["C", "4a", 0.4693, 0.27, 0.329], ["C", "4a", 0.478, 0.1894, 0.1115], ["H", "4a", 0.0233, 0.3928, 0.4002], ["H", "4a", 0.0623, 0.137, 0.0897], ["H", "4a", 0.1904, 0.1277, 0.8673], ["H", "4a", 0.2283, 0.393, 0.5519], ["H", "4a", 0.2598, 0.1096, 0.7846], ["H", "4a", 0.2967, 0.3681, 0.4748], ["H", "4a", 0.3515, 0.235, 0.4291], ["H", "4a", 0.3549, 0.4476, 0.2709], ["H", "4a", 0.3891, 0.0198, 0.8045], ["H", "4a", 0.4005, 0.297, 0.0135], ["H", "4a", 0.4551, 0.141, -0.0259], ["H", "4a", 0.493, 0.3949, 0.6668], ["O", "4a", 0.33, 0.1859, 0.8553], ["O", "4a", 0.3982, 0.036, 0.1611], ["O", "4a", 0.4218, 0.3723, 0.5719], ["Cl", "4a", 0.0941, 0.2875, 0.6781], ["Cl", "4a", 0.1582, 0.2756, 0.2776]], "relaxed_in": "r²SCAN+rVV10", "starting_structure": "a measured one from the Crystallography Open Database"}, "values": {"refractive_index_at_long_wavelengths": 1.79, "electronic_permittivity": 3.2, "refractive_index_at_589_nm": 1.84, "refractive_index_at_589_nm_by_polarisation": {"along b": 1.61, "at 24° from c": 1.8, "at 17° from a": 2.07}, "birefringence_at_long_wavelengths": 0.404, "birefringence_at_589_nm": 0.466, "abbe_number": 22, "onset_of_direct_absorption_at_1_per_μm_eV": 4.26, "onset_above_band_gap_eV": 0.21, "onset_of_direct_absorption_at_10_per_μm_eV": 4.64, "direct_absorption_at_589_nm_per_μm": 0, "efficiency_of_an_ideal_solar_cell_0.5_μm_thick_by_direct_absorption_percent": 0.0}, "ground_state": {"method": "r²SCAN+rVV10", "program": "dft", "energy_above_hull_meV_per_atom": 236, "magnetic_order": "none"}, "notes_on_the_results": {"notes": ["Every transition is moved up by 1.17 eV, which makes the least direct gap 4.08 eV, as in HSE06. That is also its band gap, to within 0.02 eV.", "The transition across r²SCAN+rVV10's least direct gap, at a point near k = (0.33, 0, −0.33), is forbidden or nearly so: its Kane energy 2|p|²/m is under 0.01 eV. The first transition at that point whose mean Kane energy is 1 eV or more lies 0.79 eV higher.", "Some polarisation reaches 1 per μm at 4.12 eV, and at 4.55 eV all of them do, a spread of 0.43 eV. The first polarisation lies nearly perpendicular to the bc plane and the last at 18° from c, 75° apart. In between, the strongest absorption falls back to 1.4 per μm, at 4.23 eV.", "Up to 11 eV, the mean ε₂, smoothed by 0.1 eV, has peaks of 5.6 at 4.9 eV, 2.0 at 6.0 eV, 2.9 at 6.5 eV and 1.6 at 7.7 eV.", "The remaining notes are on the crystal's structure and ground state.", "Its volume ends 7% smaller than in the measured structure from which it began. The calculation leaves out thermal and zero-point expansion."]}, "run_times": {"this_property": ["HSE06 single point with band energies (66 atoms, 20 k-points, bands at 6 k-points): 95 s on 32 vCPUs (Intel Xeon).", "r²SCAN+rVV10 single point with independent-particle optics (66 atoms, 25 k-points, 269 bands, k·p interpolation between the k-points): 92 s on 16 vCPUs (Intel Xeon).", "r²SCAN+rVV10 single point with independent-particle optics (66 atoms, 25 k-points, 1 k-point for the optics, 93 empty bands): 82 s on 16 vCPUs (Intel Xeon).", "Together these used 97 vCPU-minutes."]}}